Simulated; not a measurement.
{"formula": "Lu2Ti2O7", "space_group": "Fd-3m", "property": "a calculation that gave no result", "of": {"calculation": "a search for hops in a learned potential", "settings": {"ion": "Lu", "by": "interstitial"}}, "method": {"name": "a search for hops in a learned potential, for the crystal as relaxed in r²SCAN", "program": "UPET 0.3.1, and the DFT code"}, "notes": ["The remaining notes are on the crystal's structure and ground state.", "A real form can lie above another if it is made at high pressure or temperature. DFT can also misrank two forms, as r²SCAN puts rutile above anatase, and hcp Co above bcc.", "In a wide-gap oxide of Ti, V, Nb, Ta, Mo or W, the gap in r²SCAN is typically 0 to 15% below the measured edge of absorption, by our tests."], "structure": {"origin_choice": 2, "cell": {"a": 9.999}, "sites": [["Lu", "16c", 0, 0, 0], ["Ti", "16d", 0.5, 0.5, 0.5], ["O", "8a", 0.125, 0.125, 0.125], ["O", "48f", 0.4179, 0.125, 0.125]], "relaxed_in": "r²SCAN", "starting_structure": "a calculated one from the Materials Project"}, "ground_state": {"method": "r²SCAN", "program": "dft", "energy_above_hull_meV_per_atom": 19, "magnetic_order": "none"}, "notes_on_the_results": {"notes": ["No barrier is given for interstitial Lu, since the search in the learned potential failed to reach the saddle of a hop that may decide the barrier, and a second search, in PET-OMat, gave no sound path either. So DFT had no sound path to calculate. The search ran in the learned potential PET-MAD, in a supercell of 88 atoms that repeats every 10.0 Å, with the crystal's lattice held. The interstitial and its saddles were then relaxed again in a cell of 176 atoms (14.1 Å), whose energies are given. The potential has no notion of charge. The interstitial is at (0.00, 0.00, 0.25), with 7 O at 2.12 to 2.24 Å and 3 Ti at 2.84 Å. Energies are counted from the interstitial's lowest form. The lowest hop is one in which 2 atoms move together, by 2.46 and 2.46 Å, with its saddle at 2.14 eV (2.90 in the smaller cell). Of 6 candidate hops, 1 was followed to a saddle. As the potential relaxes them, without DFT, the hops that it followed to a saddle cross the crystal in all three directions at 2.14 eV, which fails a check and may be far off. That figure doesn't count as a value. Halfway along, and roughly relaxed by the potential in the smaller cell, 2 hops whose saddles weren't reached lie at 0.16 eV and 1.17 eV. The search broke down there, so that is no result. One of their bands had its highest image at 2.97 eV when given up, which is no result either. The search was then repeated with PET-OMat as the potential. As the potential relaxes them, without DFT, the hops that it followed to a saddle cross the crystal in all three directions at 2.04 eV, which is at best an upper limit. That figure doesn't count as a value. As the potential relaxes it, a form of the interstitial has equivalent places 0.5 Å apart, which the search counts as one. No saddle was sought for the step between them, so if the path needs that step, the barrier may be higher. Halfway along, and roughly relaxed by the potential in the smaller cell, one hop whose saddle wasn't reached lies at 1.26 eV. The search broke down there, so that is no result. Its band had its highest image at 2.48 eV when given up, which is no result either. Every barrier, place, length and energy here, but the perfect crystal's, comes from structures that the learned potential relaxed and DFT didn't. Fixed settings of the search for hops, unless a run says otherwise: BFGS relaxes the defect's forms to 0.015 eV/Å or for 150 steps, whichever comes first. Each hop is first relaxed halfway along, in up to 5 of the roomiest ways past the atoms in between. Only hops that may bear on a barrier, and a few more, get a band, by one of those ways. Another way gets one only if its middle lies below that band's top, so a lower way can be missed. A band starts with 5 to 9 images between its ends, and has springs of 1 eV/Å² and the improved tangent. FIRE moves it to 0.3 eV/Å or for 25 steps, and then, with its top image climbing and looser limits for the others, to 0.04 eV/Å or for 80 steps. A band that passes a resting place is split there. A top image that hasn't settled is then moved on its own, by BFGS. A hop is given up if its ends relax to other places, if over 0.12 eV/Å is left on its top image, or if an atom jumps over 2.2 Å between images. In a larger cell BFGS relaxes each form and saddle to 0.01 eV/Å or for 110 steps, with a saddle kept from moving along its band. Any band still running 120 minutes into the search is stopped, and so is any relaxation at 180 minutes. Within one search, any second potential only recalculates the energies, with no atom moved, and its figures aren't given here.", "The remaining notes are on the crystal's structure and ground state.", "The crystal lies 19 meV per atom above another structure of this formula, one built by analogy with a form of Tb₂Ti₂O₇, in space group P2_1."]}, "run_times": {"this_calculation": ["The learned potential PET-MAD, relaxations and nudged elastic bands for an interstitial's hops, then single points of the smaller cell in PET-OMat (89 atoms, at least 1 path, minima and saddles relaxed again with 177 atoms): 83 min on 16 vCPUs (AMD EPYC).", "The learned potential PET-OMat, relaxations and nudged elastic bands for an interstitial's hops, then single points of the smaller cell in PET-MAD (89 atoms, at least 2 paths, minima and saddles relaxed again with 177 atoms): 60 min on 16 vCPUs (AMD EPYC).", "Together these used 38 vCPU-hours."]}}